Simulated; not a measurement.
{"material": "amorphous SiO₂/largely crystalline HfO₂ with an oxide layer of 75% Sr and 25% In", "family": "dipole layers between amorphous silica and largely crystalline hafnia", "design": {"dopant": "Sr", "codopant": "In", "share": 25}, "added_cations_1e14_per_cm2": {"In": 1.81, "Sr": 5.44}, "method": "Learned potentials made this structure. NEP89 quenched the two films, and PET-MAD relaxed them, and then, with every mass set to 25 u, melted the middle of the stack at 5000 K, held it at 3200 K for 4.5 ps, cooled it to 1400 K in 9 ps and then to 100 K, and relaxed it. r²SCAN at 500 eV (PAW, Γ point, dipole correction) then relaxed it for up to 12 steps, towards 0.12 eV/Å. Atoms tagged 0 stayed where the potentials put them, and those tagged 2 moved as one body. The undoped stacks' and crystalline oxides' values were calculated beforehand in the DFT code, with the same PAW files. A threshold shift is the vacuum step of a blank, which is the same stack with a layer of HfO₂, less this stack's.", "check_against_measurements": "This method missed its check: for six elements, differences between mean shifts were 0.32 V off, where 0.25 was allowed and predicting no change gives 0.44. That supports a large change's direction, and not its size. The other quantities are unchecked. No measured shift was compared for In. Measured with Sr alone, in other stacks: the most negative of five caps of unknown dose (Kirsch et al., Applied Physics Letters, 2008), whose shifts were 0.25 to 0.6 V in size (Sivasubramani et al., VLSI Symposium 2007).", "limits": "There is no silicon channel, gate metal or fixed charge, and the layer was put at the interface by hand. The potentials have no explicit long-range electrostatics. PET-MAD's energies favour large dipoles more than r²SCAN's do, so it probably exaggerates differences between layers. The slab's free faces can set its gap. The melt's height is fixed by an assumed volume for each oxide, which the added thickness mostly repeats.", "note": "This is one small glass. Its step scatters from glass to glass by 0.6 to 1.2 V, depending on the layer, so only the mean of many is a prediction. A state's shares are as the DFT code divides it among the atoms, and another division would give other shares.", "zero_of_the_shifts": "The blank only adds HfO₂ to HfO₂, which should shift nothing, yet its vacuum step lies 0.26 ± 0.05 V from that of the stack with no layer, for an unknown cause. So the zero of these shifts is unsure by about that much, and those from the blank were mostly more negative than the measured ones.", "threshold_shift_of_all_cells_V": {"mean": -1.067, "standard_error": 0.08, "cells": 127, "mean_from_the_stack_with_no_layer": -0.805}, "r2SCAN": {"vacuum_step_hafnia_less_silica_eV": -0.069, "slab_gap_eV": 4.137, "highest_filled_state_shares": {"Si": 0.02, "O": 0.95, "Hf": 0.01, "In": 0.01, "Sr": 0.01}, "lowest_empty_state_shares": {"Si": 0.03, "O": 0.57, "Hf": 0.09, "In": 0.17, "Sr": 0.13}, "threshold_shift_V": -0.327, "largest_force_left_eV_per_angstrom": 0.103, "dopants": {"In": {"effective_coordination_number": 5.02, "oxygen_bond_angstrom": 2.153, "share_of_its_oxygens_on_Si": 0.22, "share_of_its_oxygens_on_Hf": 0.67}, "Sr": {"effective_coordination_number": 6.08, "oxygen_bond_angstrom": 2.594, "share_of_its_oxygens_on_Si": 0.61, "share_of_its_oxygens_on_Hf": 0.45}}, "Si_O_Si_bridges": 42, "oxygens_on_one_Si": 12, "O_O_bonds": 0}, "structure_from_the_learned_potentials": {"cell_angstrom": [10.5, 10.5, 30.0], "elements": "Si O O Si Si Si Si O O Si Si O Si O O O O O O Si O O Si O O O O Si O Si O Si O O O O O O Si O O O Si O Si O Si Si O Si O Si Si O O Si O O O O O O O Si O Si O O O O O O O O O O Hf O O O O O O Hf Hf O Hf Hf Hf Hf O Hf O O Hf Hf Hf O O O O O O Hf Hf O O O O O O O Hf O O Hf O O O O O Hf O Hf O O O O O O O Hf O Hf O Hf Hf O O O Hf O Hf Hf O In In O O O O Sr Sr O Sr Sr O Sr O Sr O", "tags": "11100111110010101000110110011010100010101011100001110010100110110111010111121121121111111211121121112122112111212211122121112212122112112111221111111111111111111", "positions_angstrom": [[2.636, 1.694, 11.7], [4.776, 4.583, 10.608], [1.841, 7.56, 18.111], [3.596, 3.694, 6.594], [5.059, 10.08, 8.414], [9.868, 5.079, 16.028], [1.314, 6.688, 14.707], [9.88, 1.566, 11.508], [3.97, 6.154, 12.423], [8.521, 9.094, 12.669], [6.963, 6.134, 8.182], [6.933, 4.547, 8.472], [0.088, 0.155, 11.142], [4.485, 0.013, 5.204], [6.497, 6.362, 11.829], [4.47, 0.942, 7.718], [10.407, 4.222, 11.389], [0.477, 1.61, 7.861], [4.698, 9.013, 7.267], [1.615, 8.083, 7.053], [2.638, 6.275, 15.554], [10.271, 5.844, 9.325], [4.222, 6.594, 6.547], [0.144, 5.813, 17.286], [7.737, 3.563, 10.915], [10.227, 4.294, 7.204], [6.672, 10.283, 8.581], [4.135, 8.948, 11.089], [8.473, 7.34, 17.99], [5.058, 1.201, 6.201], [0.28, 5.4, 14.695], [3.952, 9.093, 5.803], [10.045, 10.371, 9.66], [4.401, 7.62, 5.267], [2.312, 8.982, 5.844], [0.42, 6.954, 6.981], [1.976, 5.677, 10.779], [8.428, 6.353, 7.479], [4.376, 3.314, 9.658], [5.656, 6.439, 7.29], [1.634, 6.894, 13.136], [4.059, 3.789, 8.142], [0.753, 4.856, 10.147], [3.211, 2.458, 10.382], [7.224, 3.261, 9.458], [4.502, 2.638, 5.75], [7.608, 0.792, 7.682], [0.862, 3.185, 7.678], [8.03, 2.126, 8.553], [6.627, 7.602, 10.786], [1.706, 0.409, 11.245], [2.55, 6.726, 11.838], [9.959, 5.845, 7.72], [2.048, 3.235, 6.578], [10.01, 9.463, 12.055], [10.395, 0.1, 8.115], [7.281, 7.063, 9.449], [1.39, 3.783, 9.105], [3.802, 5.15, 5.946], [4.34, 10.113, 9.902], [4.7, 9.363, 12.524], [8.996, 0.065, 7.253], [1.554, 2.624, 12.563], [5.284, 5.208, 12.011], [0.916, 9.347, 7.854], [10.415, 2.852, 12.307], [5.756, 2.438, 9.659], [7.973, 10.379, 13.496], [6.688, 1.162, 6.366], [2.709, 8.174, 11.126], [2.917, 7.122, 7.462], [5.842, 4.465, 13.287], [3.451, 0.033, 20.601], [1.559, 3.372, 20.058], [1.049, 1.938, 17.956], [6.712, 0.303, 24.796], [7.158, 5.926, 17.416], [8.367, 5.561, 15.685], [8.642, 6.08, 23.156], [0.876, 8.492, 20.231], [6.131, 10.17, 18.439], [9.906, 4.039, 22.415], [3.926, 1.368, 12.584], [7.674, 2.788, 18.554], [0.228, 3.96, 18.479], [4.265, 1.962, 18.031], [4.545, 3.39, 16.77], [5.226, 6.804, 20.211], [0.2, 2.411, 21.496], [5.24, 5.88, 23.665], [9.136, 7.542, 20.96], [5.521, 2.386, 21.865], [4.384, 7.849, 18.57], [3.553, 9.471, 23.624], [6.986, 10.298, 20.121], [10.302, 5.996, 21.845], [7.579, 7.658, 22.45], [3.964, 2.578, 20.63], [6.347, 5.63, 19.166], [10.394, 9.412, 17.624], [6.625, 4.881, 24.64], [9.57, 2.602, 19.673], [0.345, 7.58, 22.92], [5.472, 9.922, 23.605], [3.147, 6.072, 17.591], [6.482, 8.442, 20.793], [7.386, 2.746, 22.706], [6.146, 6.155, 21.916], [3.625, 5.486, 19.785], [3.565, 7.802, 21.258], [1.964, 2.543, 22.541], [6.679, 1.967, 20.094], [2.717, 0.614, 22.368], [6.038, 7.95, 23.776], [2.574, 4.191, 17.454], [10.169, 0.607, 18.659], [0.143, 5.624, 19.824], [6.358, 0.335, 21.988], [4.598, 4.166, 22.642], [1.945, 0.404, 15.034], [3.486, 6.611, 24.168], [2.956, 4.281, 21.302], [6.591, 3.322, 16.934], [10.288, 7.368, 18.792], [8.521, 9.337, 23.067], [9.865, 0.871, 22.511], [5.765, 0.163, 15.537], [8.877, 2.467, 24.745], [8.549, 1.268, 17.593], [1.813, 5.706, 22.133], [4.433, 1.357, 23.192], [2.772, 8.802, 19.582], [3.718, 8.832, 15.769], [8.155, 0.995, 23.626], [2.677, 10.228, 18.165], [10.188, 9.355, 21.751], [8.279, 4.122, 23.841], [8.592, 4.531, 18.324], [0.954, 0.744, 20.412], [4.949, 5.512, 16.79], [2.436, 7.738, 22.924], [1.431, 9.67, 22.672], [2.763, 1.57, 19.174], [5.31, 9.266, 16.909], [0.594, 7.98, 15.312], [3.944, 0.436, 14.487], [1.744, 9.372, 16.391], [6.438, 7.736, 16.361], [5.116, 7.877, 10.346], [8.966, 10.173, 20.1], [7.442, 8.88, 11.373], [6.266, 0.807, 11.652], [8.394, 5.203, 12.922], [3.959, 2.571, 15.169], [7.766, 1.803, 15.171], [8.738, 8.516, 15.746], [10.09, 3.535, 16.451], [1.496, 2.718, 15.195], [9.596, 3.049, 13.657], [4.87, 6.906, 14.588], [8.561, 7.713, 13.462]]}, "structure_after_r2SCAN": {"cell_angstrom": [10.5, 10.5, 30.0], "elements": "Si O O Si Si Si Si O O Si Si O Si O O O O O O Si O O Si O O O O Si O Si O Si O O O O O O Si O O O Si O Si O Si Si O Si O Si Si O O Si O O O O O O O Si O Si O O O O O O O O O O Hf O O O O O O Hf Hf O Hf Hf Hf Hf O Hf O O Hf Hf Hf O O O O O O Hf Hf O O O O O O O Hf O O Hf O O O O O Hf O Hf O O O O O O O Hf O Hf O Hf Hf O O O Hf O Hf Hf O In In O O O O Sr Sr O Sr Sr O Sr O Sr O", "tags": "11100111110010101000110110011010100010101011100001110010100110110111010111121121121111111211121121112122112111212211122121112212122112112111221111111111111111111", "positions_angstrom": [[2.637, 1.713, 11.683], [4.78, 4.6, 10.586], [1.807, 7.603, 18.04], [3.596, 3.694, 6.594], [5.059, 10.08, 8.414], [9.835, 5.125, 15.956], [1.28, 6.742, 14.643], [9.898, 1.584, 11.493], [3.955, 6.21, 12.362], [8.518, 9.116, 12.634], [6.963, 6.134, 8.182], [6.933, 4.547, 8.472], [0.099, 0.17, 11.135], [4.485, 0.013, 5.204], [6.48, 6.394, 11.791], [4.47, 0.942, 7.718], [10.411, 4.239, 11.378], [0.477, 1.61, 7.861], [4.698, 9.013, 7.267], [1.615, 8.083, 7.053], [2.608, 6.335, 15.481], [10.263, 5.848, 9.321], [4.222, 6.594, 6.547], [0.091, 5.873, 17.21], [7.734, 3.555, 10.914], [10.227, 4.294, 7.204], [6.672, 10.283, 8.581], [4.126, 8.971, 11.056], [8.441, 7.389, 17.907], [5.058, 1.201, 6.201], [0.249, 5.449, 14.626], [3.952, 9.093, 5.803], [10.049, 10.38, 9.658], [4.401, 7.62, 5.267], [2.312, 8.982, 5.844], [0.42, 6.954, 6.981], [1.976, 5.702, 10.735], [8.428, 6.353, 7.479], [4.377, 3.322, 9.656], [5.656, 6.439, 7.29], [1.606, 6.949, 13.071], [4.059, 3.789, 8.142], [0.753, 4.865, 10.135], [3.201, 2.475, 10.363], [7.222, 3.26, 9.458], [4.502, 2.638, 5.75], [7.608, 0.792, 7.682], [0.862, 3.185, 7.678], [8.03, 2.126, 8.553], [6.622, 7.634, 10.758], [1.715, 0.423, 11.231], [2.531, 6.768, 11.785], [9.959, 5.845, 7.72], [2.048, 3.235, 6.578], [10.016, 9.476, 12.041], [10.395, 0.1, 8.115], [7.28, 7.081, 9.431], [1.39, 3.783, 9.105], [3.802, 5.15, 5.946], [4.33, 10.145, 9.89], [4.686, 9.359, 12.496], [8.996, 0.065, 7.253], [1.563, 2.646, 12.546], [5.265, 5.25, 11.985], [0.916, 9.347, 7.854], [10.425, 2.872, 12.294], [5.754, 2.444, 9.656], [7.974, 10.403, 13.458], [6.688, 1.162, 6.366], [2.697, 8.206, 11.058], [2.917, 7.122, 7.462], [5.805, 4.532, 13.281], [3.41, 0.063, 20.526], [1.52, 3.435, 19.984], [1.016, 1.993, 17.876], [6.67, 0.353, 24.717], [7.12, 5.964, 17.336], [8.329, 5.587, 15.608], [8.6, 6.13, 23.077], [0.828, 8.564, 20.147], [6.112, 10.221, 18.368], [9.864, 4.089, 22.336], [3.937, 1.377, 12.545], [7.644, 2.841, 18.497], [0.187, 4.02, 18.415], [4.234, 2.023, 17.961], [4.527, 3.443, 16.702], [5.197, 6.867, 20.136], [0.162, 2.466, 21.427], [5.198, 5.93, 23.586], [9.093, 7.587, 20.888], [5.473, 2.442, 21.794], [4.348, 7.908, 18.492], [3.51, 9.521, 23.545], [6.959, 10.355, 20.053], [10.259, 6.044, 21.776], [7.536, 7.708, 22.371], [3.906, 2.602, 20.572], [6.305, 5.69, 19.085], [10.354, 9.473, 17.54], [6.582, 4.931, 24.561], [9.533, 2.652, 19.597], [0.302, 7.631, 22.841], [5.43, 9.972, 23.526], [3.133, 6.128, 17.522], [6.446, 8.498, 20.709], [7.344, 2.796, 22.627], [6.1, 6.204, 21.832], [3.603, 5.526, 19.714], [3.521, 7.842, 21.175], [1.922, 2.593, 22.462], [6.633, 2.025, 20.025], [2.674, 0.665, 22.289], [5.996, 8.0, 23.697], [2.552, 4.25, 17.374], [10.138, 0.662, 18.59], [0.106, 5.68, 19.748], [6.315, 0.385, 21.91], [4.556, 4.217, 22.564], [1.908, 0.441, 14.943], [3.444, 6.661, 24.089], [2.916, 4.335, 21.226], [6.573, 3.375, 16.87], [10.248, 7.419, 18.718], [8.479, 9.387, 22.988], [9.823, 0.921, 22.432], [5.765, 0.195, 15.473], [8.835, 2.517, 24.666], [8.52, 1.321, 17.531], [1.771, 5.756, 22.054], [4.39, 1.407, 23.113], [2.73, 8.852, 19.509], [3.684, 8.887, 15.717], [8.112, 1.046, 23.547], [2.634, 10.283, 18.095], [10.147, 9.406, 21.69], [8.236, 4.172, 23.762], [8.544, 4.591, 18.266], [0.932, 0.818, 20.332], [4.931, 5.567, 16.709], [2.394, 7.788, 22.844], [1.389, 9.72, 22.593], [2.726, 1.625, 19.098], [5.284, 9.315, 16.852], [0.552, 8.032, 15.241], [3.924, 0.461, 14.454], [1.704, 9.423, 16.322], [6.403, 7.788, 16.295], [5.117, 7.916, 10.299], [8.934, 10.227, 20.027], [7.44, 8.913, 11.336], [6.258, 0.816, 11.657], [8.373, 5.234, 12.912], [3.945, 2.584, 15.124], [7.788, 1.852, 15.13], [8.693, 8.59, 15.696], [10.05, 3.585, 16.393], [1.483, 2.754, 15.193], [9.598, 3.072, 13.634], [4.85, 6.964, 14.529], [8.538, 7.734, 13.423]]}, "run_times": ["melt and quench of 2 cells with the learned potential PET-MAD, 64 runs (161 atoms): 3,834 to 8,552 s each on 4 vCPUs (AMD EPYC).", "r²SCAN relaxation, 128 runs (161 atoms): 103 to 1,333 s each on 16 vCPUs (AMD EPYC, Intel Xeon).", "HSE06 single point, 4 runs (161 atoms): 414 to 574 s each on 16 vCPUs (AMD EPYC)."]}